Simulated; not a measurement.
{"formula": "CaZrO3", "space_group": "Pnma", "property": "point defect", "of": {"defect": "O vacancy", "site": ["O", "4c", 0.4583, 0.25, 0.6078]}, "method": {"name": "HSE06 supercell at one k-point, with the atoms relaxed from where r²SCAN left them after a search in PBEsol, and corrected for its size, with r²SCAN's changes of energy in a larger supercell of 200 atoms", "program": "VASP 6.6.1, with our DFT code for the band gap and the permittivities, and pydefect 0.10.1 for the correction", "known_error": "Seven anion vacancies' levels were 0.5 eV from measured ones on average; those tests had no larger supercell and no relaxation in the hybrid."}, "notes": ["An element's sites are numbered in the order in which the structure lists them.", "The remaining notes are on the crystal's structure and ground state.", "The gap in r²SCAN is typically 20 to 30% too narrow, by our tests."], "caution": "Some of these results are doubtful; see the notes after them.", "values": {"host_band_gap_eV": 5.66, "stable_charges": [2, 1, 0], "further_charges_may_be_stable": true, "transition_levels": [{"charges": "+2/+1", "above_valence_band_eV": 3.72, "below_conduction_band_eV": 1.94}, {"charges": "+1/0", "above_valence_band_eV": 4.6, "below_conduction_band_eV": 1.06}], "capture_of_a_carrier": {"charge_before": 1, "captures": "hole", "zero_phonon_line_eV": 3.72, "relaxation_energy_eV": 1.04, "mean_phonon_energy_meV": 56, "huang_rhys_factor": 18.4, "classical_barrier_to_nonradiative_capture_eV": 1.73, "emission_peak_if_radiative_eV": 2.68, "emission_width_at_300_K_eV": 0.64}}, "structure": {"cell": {"a": 5.771, "b": 8.013, "c": 5.579}, "sites": [["Ca", "4c", 0.0516, 0.25, 0.4862], ["Zr", "4a", 0, 0, 0], ["O", "4c", 0.4583, 0.25, 0.6078], ["O", "8d", 0.2002, 0.5573, 0.6975]], "relaxed_in": "r²SCAN", "starting_structure": "a measured one from the Crystallography Open Database"}, "ground_state": {"method": "r²SCAN", "program": "our DFT code", "energy_above_hull_meV_per_atom": 0, "magnetic_order": "none"}, "notes_on_the_results": {"notes": ["Charges from +2 to 0 were calculated, in a supercell of 80 atoms whose images lie 11.2 Å apart. There, at one mean-value k-point, away from Γ, VASP relaxed 18 defect structures with PBEsol, and then, with r²SCAN, the best at each charge that the defect held. A relaxation stops, often at its first step in the second functional, once it is predicted to gain under 4 meV more in the first or 8 meV in the second, and that gain is counted. One that runs out of steps may have up to 50 meV left. The size correction (after Kumagai and Oba) uses a static permittivity of 29 to 53 by axis. Each of two sites of O had its own search through the charges. The numbers here are for the site O1, on which the defect costs least in r²SCAN, to within 0.1 eV, in mid-gap.", "VASP then relaxed the perfect cell and three of the defect's structures in HSE06, on the same lattice. The perfect cell's atoms moved by up to 0.01 Å, which gained 0.03 eV, and the defect's structures were given the same moves beforehand. The valence-band top is the perfect cell's highest level, moved by r²SCAN's step from its k-point to the true top. The gap of 5.66 eV is HSE06's by our DFT code on r²SCAN's structure, plus the 0.02 eV by which relaxing widened it at the cell's k-point.", "With r²SCAN, VASP also relaxed the states that are stable or nearly so in a larger supercell, of 200 atoms whose images lie 14.9 Å apart, and corrected them likewise. That changed their energies by −0.03 eV at +2, +0.02 eV at +1 and +0.06 eV at 0. HSE06 wasn't run in that cell, and its energies at those charges are given the same changes.", "As the Fermi level rises through the gap, the defect's charge goes from +2 to +1, then 0. (+2/+1) lies 3.72 eV above the valence-band top and 1.94 eV below the conduction-band bottom. (+1/0) lies 4.60 eV above the valence-band top and 1.06 eV below the conduction-band bottom.", "Counting from the valence-band top, the study from r²SCAN's energies, in HSE06's gap of 5.64 eV on r²SCAN's structure, has (+2/+1) at 3.69 eV; (+1/0) at 4.61 eV.", "At a charge of +2, its 2 nearest Zr (at first 2.10 Å away) move about 0.25 Å outwards, and its 2 nearest Ca (at first 2.33 to 2.45 Å away) move about 0.2 Å outwards. At a charge of +1, with one unpaired electron and 55% of the atoms' spin on two Zr and one Ca, its 2 nearest Zr (at first 2.10 Å away) move about 0.15 Å outwards, and its 2 nearest Ca (at first 2.33 to 2.45 Å away) move about 0.1 Å outwards. At a charge of 0, its 2 nearest Zr (at first 2.10 Å away) move by under 0.05 Å on average, and its 2 nearest Ca (at first 2.33 to 2.45 Å away) move about 0.05 Å outwards.", "The defect's own relaxation in HSE06 gained 0.01 eV at +2, 0.02 eV at +1 and 0.02 eV at 0.", "At a charge of +1 the defect can capture a hole from the valence-band top, which frees 3.72 eV. The atoms then move, by 2.4 amu^½ Å in mass-weighted distance, and give 1.04 eV to phonons, so the emission peaks at 2.68 eV. Of that relaxation, 0.36 eV is the correction for the cell's size, mostly for the ions' polarisation beyond it. The motion and its forces are only those within the cell. By the forces that set off that motion, the phonons' mean energy is 56 meV, and so the Huang–Rhys factor is 18. That makes the band 0.57 eV wide at half its height in the cold, and 0.64 eV at 300 K. The two states' parabolas cross 1.7 eV up, which is the classical barrier to capture without light. Any error in HSE06's gap passes into these energies. Stiff modes rule the phonons' mean energy, so the Huang–Rhys factor is a lower bound. In our one test, HSE06 put the emission of C in GaN 0.6 eV too low.", "No run was made at a negative charge, since the search stops where PBEsol shows no level of the defect's own for more electrons, so such a state isn't ruled out.", "The levels on the other site are only for information, and are from r²SCAN's energies in the first supercell, counted from HSE06's valence-band top. On O2 it costs 0.06 eV more in mid-gap, and has (+2/+1) at 3.63 eV; (+1/0) at 4.57 eV; (0/−1) at 5.37 eV; (−1/−2) at 5.46 eV.", "HSE06 often makes so wide a gap too narrow, by a few tenths of an eV or, in the widest, by over 2 eV, so levels may lie further from one edge or both than is given, and one just inside the true gap may be missed.", "The remaining notes are on the crystal's structure and ground state.", "Learned potentials relaxed some other structures of this formula and put them higher, and DFT didn't calculate them, so one may still be lower."]}, "run_times": {"this_property": ["Our DFT code, r²SCAN single point (20 atoms, 36 k-points): 9 s on 4 vCPUs (Intel Xeon 6975P-C).", "Our DFT code, HSE06 single point with band energies (20 atoms, 24 k-points, bands at 5 k-points): 79 s on 16 vCPUs (Intel Xeon).", "Our DFT code, r²SCAN single point with band energies (20 atoms, 90 k-points, bands at 4 k-points): 9 s on 4 vCPUs (AMD EPYC 9R45).", "Our DFT code, r²SCAN DFPT Γ-point phonons, permittivity and Born charges with their ground state (20 atoms, 36 k-points, further k-points of its own for the field's response): 32 s on 16 vCPUs (AMD EPYC).", "pydefect, finite-size charge corrections, 26 runs: 2 to 4 s each on 4 vCPUs, summing to 61 s.", "Its runs, timed or not, include those on the perfect crystal, and the semilocal search for the defect's structures."]}}